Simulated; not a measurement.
{"formula": "Ag3SiF7", "space_group": "Cm", "property": "surface energy and band edges", "of": {"face": "(2 0 1)", "terminations": ["2 Ag, with 3 F at 0.27 Å beneath it as cut", "2 F, with AgSiF2 at 1.19 Å beneath it as cut"]}, "method": {"name": "r²SCAN on a slab", "program": "dft"}, "notes": ["The cut isn't flat, but goes round some atoms.", "The cut breaks 15.7 Ag–F (2.30 to 2.66 Å) bonds per nm², besides 7.0 Ag–F (2.77 to 3.00 Å) contacts, for the two new faces together.", "The slab's two sides differ, so its energy and stress are their means, and any pair of numbers is in the order of the terminations.", "The slab is bare and stoichiometric. A learned potential (PET-OMat) chose its cut.", "The remaining notes are on the crystal's structure and ground state.", "r²SCAN puts Cu's and Ag's filled d levels too high, so such a compound's gap is typically 1 to 2 eV too narrow, and can close."], "caution": "Some of these results are doubtful; see the notes after them.", "values": {"mean_surface_energy_J_per_m2": null, "ionisation_energy_eV": null, "electron_affinity_eV": null}, "structure": {"cell": {"a": 7.152, "b": 7.198, "c": 5.945, "beta": 111.52}, "sites": [["Ag", "2a", 0, 0, 0], ["Ag", "4b", 0.0599, 0.2254, 0.4437], ["Si", "2a", 0.5027, 0, 0.9668], ["F", "2a", -0.0767, 0, 0.5881], ["F", "2a", 0.3993, 0, 0.1877], ["F", "2a", 0.6093, 0, 0.7573], ["F", "4b", 0.168, 0.3337, 0.1284], ["F", "4b", 0.3427, 0.1677, 0.8193]], "relaxed_in": "r²SCAN", "starting_structure": "a calculated one from the Alexandria database", "slab": {"atoms": 88, "thickness_A": 19.8, "surface_cell": {"a": 7.2, "b": 8.76, "gamma": 65.7}}}, "ground_state": {"method": "r²SCAN", "program": "dft", "energy_above_hull_meV_per_atom": 26, "magnetic_order": "none"}, "notes_on_the_results": {"notes": ["As cut, the slab seems to have an electric field inside, from a polar cut or from charge that passes between its sides, and it wasn't relaxed. Another termination of this face needn't have one. Such a field tilts a slab's levels, and makes its energy depend on its thickness. So its figures are unreliable, and none is given as a value.", "The remaining notes are on the crystal's structure and ground state.", "The crystal's relaxation moved far from the starting structure."], "on_the_method": {"known_error": "None applies, since it gives no value."}}, "run_times": {"this_property": ["The learned potential PET-OMat, first guess at the structure, which DFT may not use (11 atoms): 11 s on 4 vCPUs (AMD EPYC).", "The learned potential PET-OMat, screening and relaxations of candidate slabs, 6 runs (at most 128 atoms): from 2.1 min (1 face) to 7.6 min (13 faces) on 16 vCPUs, summing to 22 min.", "r²SCAN single point, 26 runs: from 22 s (66 atoms, 12 k-points, cell with vacuum) to 9.8 min (77 atoms, 72 k-points, cell with vacuum) on 16 vCPUs, summing to 78 min.", "r²SCAN single point, 7 runs: from 15 s (11 atoms, 80 k-points) to 46 s (44 atoms, 6 k-points, cell with vacuum) on 4 vCPUs (Intel Xeon), summing to 2.5 min.", "r²SCAN relaxation in a fixed cell, 2 runs (9 k-points, cell with vacuum): 62 s (44 atoms, 12 steps) and 97 s (66 atoms, 9 steps) on 16 vCPUs (Intel Xeon).", "r²SCAN single point with band energies (66 atoms, 12 k-points, bands at 29 k-points, cell with vacuum): 2.4 min on 16 vCPUs (Intel Xeon).", "r²SCAN single point with band energies, 2 runs (11 atoms, bands at 1 k-point): 11 s (45 k-points) and 14 s (75 k-points) on 4 vCPUs (Intel Xeon).", "HSE06 single point with band energies (11 atoms, 75 k-points, bands at 2 k-points): 26 s on 16 vCPUs (Intel Xeon).", "HSE06 single point (44 atoms, 6 k-points, cell with vacuum): 2.1 min on 16 vCPUs (Intel Xeon).", "Together these used 29 vCPU-hours.", "These runs were for 10 cuts of its faces together."]}}